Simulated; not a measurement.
{"formula": "ZnRh2O4", "space_group": "Fd-3m", "property": "refractive index and optical absorption", "method": {"name": "r²SCAN by independent particles, moved to HSE06's gap, without excitons, local fields, phonons or spin–orbit coupling", "program": "dft", "known_error": "In our test on pyrite, in which so large a shift was set by d levels, this method put the edge of absorption over 1 eV too high."}, "notes": ["If this gap lies between the filled and the empty d levels of Rh, excitations within that shell can absorb light far below it.", "The onsets share the error of HSE06's gap. In our tests on 13 compounds of Ru, Rh or Os without moments, to which it gave under 2.3 eV, HSE06's gap was always wider than the measured one, by 0.35 eV on average.", "Coordinates of k are in the reciprocal axes of the conventional cell.", "The remaining notes are on the crystal's structure and ground state.", "The gap of an oxide of Zn, Cd, In or tetravalent Sn in r²SCAN is often half the real one."], "caution": "Some of these results are doubtful; see the notes after them.", "values": {"refractive_index_at_long_wavelengths": 2.46, "electronic_permittivity": 6.04, "refractive_index_at_589_nm": 2.61, "abbe_number": 11, "onset_of_direct_absorption_at_1_per_μm_eV": 3.06, "onset_above_band_gap_eV": 0.16, "onset_of_direct_absorption_at_10_per_μm_eV": 3.16, "direct_absorption_at_589_nm_per_μm": 0, "efficiency_of_an_ideal_solar_cell_0.5_μm_thick_by_direct_absorption_percent": 4.4}, "structure": {"origin_choice": 2, "cell": {"a": 8.52}, "sites": [["Zn", "8a", 0.125, 0.125, 0.125], ["Rh", "16d", 0.5, 0.5, 0.5], ["O", "32e", 0.2599, 0.2599, 0.2599]], "relaxed_in": "r²SCAN", "starting_structure": "a measured one from the Crystallography Open Database"}, "ground_state": {"method": "r²SCAN", "program": "dft", "energy_above_hull_meV_per_atom": 0, "magnetic_order": "none"}, "notes_on_the_results": {"notes": ["The shift to HSE06's gap, of 1.52 eV, is probably set by d or f levels. It would then be false for the other transitions, and this spectrum far from the real one.", "Every transition is moved up by 1.52 eV, which makes the least direct gap 2.91 eV, as in HSE06. That is also its band gap.", "The transition across r²SCAN's least direct gap, at a point near k = (0.95, 0, 0), is weak: its Kane energy 2|p|²/m is 0.03 eV, as a mean over polarisations. That is summed over the 2 transitions within about 0.03 eV of the lowest. No transition at that point up to 3.0 eV higher has a mean Kane energy of 1 eV.", "Up to 10 eV, the mean ε₂, smoothed, has peaks of 5.5 at 3.9 eV, 6.1 at 4.6 eV, 13 at 7.7 eV and 5.3 at 9.0 eV.", "Sunlight (AM1.5G) offers 2.4 mA/cm² above the band gap of 2.90 eV, of which a film 500 nm thick on a mirror, with no reflection at its front, absorbs 1.8. With only the radiative loss of a perfect absorber with that gap, a film's efficiency would be 4.4%. That is as uncertain as the absorption near the edge.", "The shift exceeds the gap that it corrects, so the strength of the absorption near the edge is uncertain."]}, "run_times": {"this_property": ["HSE06 single point with band energies (14 atoms, 5×5×5 k-mesh, bands at 3 k-points): 65 s on 16 vCPUs (Intel Xeon).", "r²SCAN single point with independent-particle optics, 2 runs (14 atoms, 5×5×5 k-mesh): 10 s (1 k-point for the optics, 38 empty bands) and 1.7 min (57 empty bands) on 4 vCPUs (Intel Xeon).", "Together these used 25 vCPU-minutes."]}}